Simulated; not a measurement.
{"formula": "Gd2TcGa6", "space_group": "Fm-3m", "property": "Mössbauer parameters", "of": {"nucleus": "155Gd"}, "method": {"name": "r²SCAN", "program": "dft", "known_error": "In our tests its isomer shifts missed 17 measured ones by 0.02 mm/s on average, of a range of 0.7."}, "notes": ["The parameters are for atoms at rest. Velocities are for the γ ray of 86.5 keV.", "The isomer shift is against a source in SmPd₃, from the density at the nucleus by a straight line that is fitted to the measured shifts of 17 sites. Thirteen of those sites are in closely related silicides, and none is in an oxide.", "The remaining notes are on the crystal's structure and ground state.", "r²SCAN can give a metal moments that are too large, or that the real one lacks, and can choose the wrong order."], "caution": "The crystal's structure or ground state is in some doubt; see the notes after the results.", "structure": {"cell": {"a": 8.789}, "sites": [["Gd", "8c", 0.25, 0.25, 0.25], ["Tc", "4a", 0, 0, 0], ["Ga", "24e", 0.2859, 0, 0]], "relaxed_in": "r²SCAN", "starting_structure": "a guess, made by putting other elements into another crystal's structure, and relaxing or resizing it with learned potentials"}, "values": {"sites": {"Gd": {"isomer_shift_mm_per_s": 0.65, "quadrupole_coupling_mm_per_s": 0}}}, "ground_state": {"method": "r²SCAN", "program": "dft", "energy_above_hull_meV_per_atom": 17, "magnetic_order": "ferrimagnetic", "kind_of_order_is_decided_in_this_method": false}, "notes_on_the_results": {"notes": ["No hyperfine field is given, since in our tests at Eu and Gd its contact part was 3 to 8 times the whole measured field.", "The remaining notes are on the crystal's structure and ground state.", "The magnetic order is undecided, since the lowest states are too close to rank with confidence."]}, "run_times": {"this_property": ["r²SCAN single point with electric field gradients (9 atoms, 13×13×13 k-mesh, spin-polarised): 72 s on 16 vCPUs (Intel Xeon).", "r²SCAN single point with electric field gradients (9 atoms, 10×10×10 k-mesh, spin-polarised): 2.0 min on 4 vCPUs (Intel Xeon).", "Together these used 27 vCPU-minutes."]}}